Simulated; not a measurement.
{"formula": "CaSF", "space_group": "Cmce", "property": "orbital make-up of the electronic states", "method": {"name": "r²SCAN, with Löwdin's projections of the states", "program": "our DFT code", "known_error": "In our tests on 61 crystals, our DFT code and VASP agreed within 0.05 eV on a centre and 1 point on a share nine times in ten, but another choice of orbitals often changes a share by 10 to 60% of itself, and typically moves a centre by 0.1 eV, or by 0.3 for an early metal's d and 0.7 for a metal's p."}, "notes": ["Our DFT code projects the states on free atoms' orbitals, made orthogonal by Löwdin's method, and our own script averages over energy, so counts and shares are approximate.", "A shell's centre is the mean energy of the middle 80% of its filled states, over all its element's atoms, and its marks are the means around their 10% and 90% points. Its count includes its share of the bonds, so a formally empty shell has one too.", "What a shell has below the lowest energy that is counted, as in the 2s bands of N, O and F, is left out, so its count can be short.", "Energies are from the valence-band top, and states are counted down to −12 eV. A shell may have gaps between its marks, so its centre is a mean and needn't be a level. Weight in a distant band can pull a mark far out, and the centre too.", "The shares of the highest filled and the lowest empty state are means over any states that are degenerate with them. Those within 0.3 eV can differ, since a flatter band nearby can outweigh that state.", "The rest of the states lies in shells that aren't named, such as most elements' outer s, or in no orbital, as between the atoms. Most metals' empty p shells aren't projected on, so their neighbours' counts and shares take in part of that weight.", "The empty d shell of Ca is projected on for the shares, and not for the counts.", "The d shell of Ca is wide enough to take in part of the neighbours' states, so its weight in the filled states can be too high.", "The remaining notes are on the crystal's structure and ground state.", "The gap in r²SCAN is typically 20 to 30% too narrow, by our tests."], "values": {"filled_shells": {"S 3p": {"electrons_per_atom": 4.7, "centre_eV": -3.61, "lower_mark_eV": -6.2, "upper_mark_eV": -1.6}, "F 2p": {"electrons_per_atom": 5.8, "centre_eV": -6.55, "lower_mark_eV": -7.2, "upper_mark_eV": -5.9}}, "shares_within_0.3_eV_of_the_valence_band_top_percent": {"S 3p": 89, "Ca 3d": 10, "the rest": 1}, "shares_within_0.3_eV_of_the_conduction_band_bottom_percent": {"S 3p": 58, "Ca 3d": 20, "F 2p": 1, "the rest": 21}, "shares_of_the_highest_filled_state_percent": {"S 3p": 91, "Ca 3d": 9}, "shares_of_the_lowest_empty_state_percent": {"S 3p": 57, "Ca 3d": 21, "the rest": 22}}, "structure": {"cell": {"a": 12.384, "b": 5.78, "c": 5.768}, "sites": [["Ca", "8d", 0.1505, 0, 0], ["S", "8f", 0, 0.1282, 0.3715], ["F", "8e", 0.25, 0.2635, 0.25]], "relaxed_in": "r²SCAN", "starting_structure": "a calculated one from the Alexandria database"}, "ground_state": {"method": "r²SCAN", "program": "our DFT code", "energy_above_hull_meV_per_atom": 52, "magnetic_order": "none"}, "run_times": {"this_property": ["Our DFT code, r²SCAN single point with density of states, 2 runs (12 atoms, 5×5×5 k-mesh, 1,210-point k-mesh for the density of states): 15 s each on 16 vCPUs (AMD EPYC).", "Of these, the runs added for the analysis of the shells (methods run: r²SCAN) used 4.0 vCPU-minutes.", "Of these, the runs added for the analysis of the band edges (methods run: r²SCAN) used 4.0 vCPU-minutes.", "A calculation may also rest on runs that weren't added for it."]}}